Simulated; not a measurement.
{"formula": "K2NaMnF6", "space_group": "I4/mmm", "property": "magnetocrystalline anisotropy and orbital moments", "method": {"name": "r²SCAN with spin–orbit coupling, in the projected form, by second variation", "program": "dft", "known_error": "Our tests hardly cover such a crystal, and so don't give its error. r²SCAN has no unique form for spins that can tilt. On 60 random magnets with small cells, in the DFT code but with older PAW data and coarser k-meshes, the spin–orbit part in its multicollinear form, which we trust less, differed from the projected form's by a median of 21%, and had the other sign for 6. In the projected form, second variation came within 10% of self-consistent runs for 56 of the 58 of those that had both."}, "notes": ["These values belong to the calculated collinear order, which may well not be the real one, and another order would have others.", "The anisotropy field is 2K/M, the magnetic hardness is √(K/μ₀M²), and the bound on the energy product is for a coercivity as large as that field.", "None of the insulators with first-row d³ or high-spin d⁵ ions that we set against measurement had a measured anisotropy over 0.3 meV per magnetic atom. Where the calculated one was larger, PBE and r²SCAN have differed by as much as a factor of two or three.", "The anisotropy is for 0 K, and includes the dipolar energy. We haven't tested the orbital moments against measurements.", "An element's sites are numbered as they come in the structure.", "The remaining notes are on the crystal's structure and ground state.", "In our tests on five chlorides and bromides, the gap in r²SCAN with a U was up to 1.5 eV too narrow. We have tested no fluoride, whose gap may be several eV too narrow.", "r²SCAN+U can choose the wrong magnetic order, or give one to a crystal that really has none."], "caution": "Some of these results are doubtful; see the notes after them.", "structure": {"cell": {"a": 5.76, "c": 8.576}, "sites": [["K", "4d", 0, 0.5, 0.25], ["Na", "2a", 0, 0, 0], ["Mn", "2b", 0, 0, 0.5], ["F", "4e", 0, 0, 0.2573], ["F", "8h", 0.2712, 0.2712, 0]], "relaxed_in": "r²SCAN+U (U = 1.7 eV on Mn)", "starting_structure": "a calculated one from the Materials Project"}, "values": {"anisotropy_constant_MJ_per_m3": 0.82, "anisotropy_energy_meV_per_magnetic_atom": 0.73, "easy_axis": "c", "direction_is_clear_of_the_known_error": null, "anisotropy_field_T": 6.3, "magnetic_hardness_parameter": 3.11, "bound_on_the_energy_product_kJ_per_m3": 21, "spin_magnetisation_T": 0.33, "orbital_moments_μB": {"spins along c": {"Mn": -0.026}, "spins along a": {"Mn": -0.004}}}, "ground_state": {"method": "r²SCAN+U", "program": "dft", "energy_above_hull_meV_per_atom": 0, "magnetic_order": "ferromagnetic", "kind_of_order_is_decided_in_this_method": false}, "notes_on_the_results": {"notes": ["These values may be far off, even in sign, since it is an insulator whose Mn has 4 of one spin's d orbitals, and none of the other's, over 80% full.", "Spin–orbit coupling is added to the collinear state by second variation. In r²SCAN the spin moments within atomic spheres are Mn 3.26, F1 0.07 μB. This calculation leaves out the U, so its moments and gap differ from the ground state's. Without spin–orbit coupling, and on a rough k-mesh, the gap is about 1.2 eV.", "The easy axis comes out as c. Spins at right angles to it, along a, cost 0.73 meV per magnetic atom more, so K = 0.82 MJ/m³.", "In meV per magnetic atom, the energy along a less that along c is made of +0.73 from spin–orbit coupling in second variation and +0.00 from the dipolar fields between the atoms (without a sample's shape). Half the change in each element's spin–orbit energy is K +0.00, Na +0.00, Mn +0.79, F −0.06. That splits what two elements cause together equally between them, and would add up to the first part if second order were exact.", "Orbital moments are means over a site's atoms, projected on orthogonalised (Löwdin) atomic orbitals, in second variation, and positive where parallel to the atom's spin.", "The dipolar part is summed over the spin density of the run without spin–orbit coupling. It leaves out each atom's field on itself, taking an atom to be all the points that lie nearest to it. With touching spheres as the atoms, it would be +0.02 meV per magnetic atom, in place of +0.00.", "In its projected form, r²SCAN sees the spin density only along the direction that is being tested, so a tilt of the spins away from that direction has no exchange field.", "The finest k-mesh has 600 points, with a smearing of 0.05 eV. The directions are compared by their free energies at that smearing. The PAW data and the cutoff, of 627 eV, are the defaults of the DFT code.", "The remaining notes are on the crystal's structure and ground state.", "The magnetic order is undecided, since the lowest states are too close to rank with confidence.", "The gap depends on the order: in r²SCAN+U and on the same k-points, another state, with opposed spins and no net moment, has a gap that is 0.17 eV wider."]}, "run_times": {"this_property": ["r²SCAN single point (10 atoms, 75 k-points, spin-polarised): 12 s on 4 vCPUs (Intel Xeon).", "NumPy and SciPy, dipolar sum over the spin density: 6 s on 4 vCPUs (Intel Xeon).", "r²SCAN single point with force-theorem magnetic anisotropy, continued from the converged state (10 atoms, 75 k-points, 600-point k-mesh for the non-self-consistent bands, spin-polarised): 94 s on 4 vCPUs (Intel Xeon).", "Together these used 7.5 vCPU-minutes."]}}